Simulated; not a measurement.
{"formula": "Cs2AgYBr6", "space_group": "Fm-3m", "property": "band gap", "method": {"name": "HSE06, without phonons or spin–orbit coupling, but for the values that name the coupling", "program": "dft"}, "structure": {"cell": {"a": 11.155}, "sites": [["Cs", "8c", 0.25, 0.25, 0.25], ["Ag", "4a", 0, 0, 0], ["Y", "4b", 0.5, 0.5, 0.5], ["Br", "24e", 0.2518, 0, 0]], "relaxed_in": "r²SCAN+rVV10", "starting_structure": "a calculated one from the Materials Project"}, "values": {"band_gap_eV": 4.67, "gap_type": "indirect", "valence_top_at": "L", "conduction_bottom_at": "Γ", "least_direct_gap_eV": 5.08, "least_direct_gap_at": "L", "band_gap_with_spin_orbit_eV": 4.59}, "ground_state": {"method": "r²SCAN+rVV10", "program": "dft", "energy_above_hull_meV_per_atom": 0, "band_gap_eV": 3.91, "magnetic_order": "none"}, "notes_on_the_results": {"notes": ["The gap with spin–orbit coupling is HSE06's, less the 0.08 eV that the coupling takes from the gap in r²SCAN on this structure."], "on_the_method": {"known_error": "In our tests on ten ionic halides to which it gave 4 to 6 eV, HSE06 was 1.1 to 2.6 eV narrower than the measured band gap."}}, "run_times": {"this_property": ["HSE06 single point with band energies (10 atoms, 16 k-points, bands at 2 k-points): 10 s on 16 vCPUs (Intel Xeon).", "r²SCAN single point, 2 runs (10 atoms): 6 s (3×3×3 k-mesh) and 10 s (5×5×5 k-mesh) on 4 vCPUs (Intel Xeon).", "r²SCAN single point with band energies, 2 runs (10 atoms, 3×3×3 k-mesh): 8 s (bands at 8 k-points) and 15 s (bands at 21 k-points) on 4 vCPUs (Intel Xeon).", "r²SCAN+SOC single point with band energies (10 atoms, 3×3×3 k-mesh, with a search for the band edges over many further k-points): 4 s on 16 vCPUs (AMD EPYC).", "Together these used 6.3 vCPU-minutes.", "Of these, the runs added for a study of the band edges with spin–orbit coupling (methods run: r²SCAN, r²SCAN+SOC) used 3.7 vCPU-minutes.", "A calculation may also rest on runs that weren't added for it."]}}